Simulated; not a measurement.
{"material": "amorphous HfO₂", "defect": "interstitial Ru", "method": "These results are calculated by density functional theory, in the hybrid HSE06 unless a key names another functional. The film is modelled by 6 periodic cells, with no surface, which were chosen from 12 for a low energy and a wide gap. First the learned potential PET-MAD-S 1.6 quenched them from the melt at about 70 K/ps, with springs to keep hot anions from pairing. r²SCAN then aged each by keeping whichever of over 100 local disturbances lowered it, and r²SCAN+rVV10 relaxed it to zero stress. Plain r²SCAN then relaxed its atoms once more. Each site is a random hollow of a cell. The film only relaxes about the defect, and isn't melted or annealed with it, so an impurity that was there during growth may be bonded otherwise. The search can move the defect by a bond or more, and to another place at each charge. Our plane-wave PAW DFT code relaxed each charge at fixed volume and spin, first in r²SCAN (500 eV) from distorted starts and from the neighbouring charges' structures, and then in HSE06 (450 eV) from the best of those, at Γ. Spin–orbit coupling and zero-point motion are left out. Charged cells have Kumagai and Oba's correction, and vertical levels that of Gake et al., both in our own code, with the film's dielectric constants from perturbation theory in r²SCAN, at Γ in one to three of its cells.", "known_error": "In our tests, mostly on vacancies, H and main-group guests in oxides and nitrides, a site's thermodynamic level in HSE06 moved by 0.05 eV in VASP at the same structures (root mean square), by 0.2 in a cell four times as large, and by 0.2 with 60% more starts, which moved a mean of six sites by 0.1. Most hardly moved, and a few by 1 eV or more. Those starts moved HSE06's vertical levels by 0.4 eV, and formation energies in both HSE06 and r²SCAN by 0.2, apart from two sites in Si₃N₄. Where we compared them, HSE06's gaps of such cells lay from about 1.5 eV under measured ones (SiO₂ and AlN) to about 1 over (Nb₂O₅), so whether a level near an edge is in a real film's gap isn't settled.", "check_against_measurements": "In HSE06, eleven vertical levels in amorphous oxides were 0.9 eV from measured absorption, photoemission and detrapping energies (root mean square), which misses our bar of 0.6, though an absorption also has the attraction that these leave out. The error in a change was 1.2 eV, against 2.1 for predicting none. HSE06's thermodynamic levels in two silicate glasses failed against redox potentials in melts: under 80% of pairs were in order, and changes were worse than predicting none. A melt compensates each charge and these cells don't, and the errors follow the defect's charge, by about 1 eV for each unit.", "definitions": "A level is the Fermi level at which two relaxed charges are equal in energy, whatever barrier lies between them. A vertical level keeps the atoms of its first charge, and has no attraction between electron and hole. Each method's edges are its own highest filled and lowest empty levels of the same cell with nothing added. They can be tail states, and they and the film's own traps can lie on the miscoordinated atoms that a fast quench leaves. U is the level at which a charge gains an electron less that at which it loses one. It is given only at sites where every carrier is on or beside the defect, and the spin on the Ru changes in both steps with no bond between anions made or broken, so its mean needn't be the difference of the mean levels. A carrier counts as spread if under about half of it lies in a sphere of 15 atoms' volume. So small a cell can't hold a shallow, hydrogen-like state. A state with no unpaired electron is spin-restricted. Each method has its own state of each charge, which is the lowest that it found, except that one with a spread carrier has to be 0.7 eV lower to count, and one with a carrier trapped elsewhere 0.5 eV. Charges that weren't tried can be lower, as the film itself can trap further carriers. A bond is any contact within 0.45 Å of the covalent radii's sum that no third atom bridges at over 80°. Formation energies have the Fermi level at the method's own valence edge, and exchange atoms with hcp Ru. They leave out what the glass itself gained, where undoing the defect shows a gain. If the Ru held all the change, its formal valence would be the charge. An atom's spin or share is that in its Voronoi cell.", "charges_tried": ["+4", "+3", "+2", "+1", "0"], "charges_left_out_as_too_large_for_the_cell": ["+6", "+5"], "site": "5 of 6", "place_angstrom": [10.52, 10.05, 2.1], "the_host_cells_atoms_by_number_of_bonds_in_r2scan": {"Hf": {"5": 1, "6": 17, "7": 16, "8": 1, "9": 1}, "O": {"2": 2, "3": 48, "4": 22}}, "structure_before_relaxing_made_from_the_r2scan_host": {"lattice_angstrom": [[11.121, 0.202, -0.323], [0.203, 11.042, -0.149], [-0.323, -0.149, 10.817]], "positions_angstrom": {"Hf1": [4.98, 5.27, 3.17], "Hf2": [10.66, 5.91, 9.07], "Hf3": [10.78, 9.32, 4.62], "Hf4": [8.72, 0.39, 9.89], "Hf5": [2.32, 7.56, 9.04], "Hf6": [1.1, 0.61, 3.82], "Hf7": [5.89, 2.84, 9.09], "Hf8": [9.4, 3.11, 7.99], "Hf9": [2.0, 3.44, 8.98], "Hf10": [10.93, 4.09, 4.29], "Hf11": [3.6, 10.79, 1.56], "Hf12": [7.27, 9.58, 3.83], "Hf13": [7.41, 6.51, 8.43], "Hf14": [3.95, 2.83, 0.96], "Hf15": [3.06, 3.45, 5.33], "Hf16": [5.07, 8.08, 0.46], "Hf17": [4.77, 7.04, 6.09], "Hf18": [9.9, 5.91, 1.85], "Hf19": [1.32, 6.04, 6.31], "Hf20": [1.15, 1.34, 0.29], "Hf21": [9.69, 2.65, 1.61], "Hf22": [2.74, 8.35, 3.7], "Hf23": [10.43, 8.99, 8.41], "Hf24": [6.66, 0.23, 1.15], "Hf25": [2.11, 5.66, 0.87], "Hf26": [8.87, 1.4, 5.24], "Hf27": [3.83, 10.67, 5.91], "Hf28": [0.79, 0.04, 7.75], "Hf29": [7.2, 9.42, 6.94], "Hf30": [5.41, 1.33, 4.02], "Hf31": [8.52, 8.48, 0.38], "Hf32": [6.93, 5.32, 0.62], "Hf33": [4.43, 10.72, 9.2], "Hf34": [6.43, 3.91, 5.71], "Hf35": [0.59, 8.79, 1.26], "Hf36": [8.18, 6.65, 5.09], "O37": [8.67, 4.35, 1.07], "O38": [10.14, 7.97, 1.64], "O39": [5.57, 1.1, 10.1], "O40": [9.6, 5.77, 3.84], "O41": [1.12, 7.64, 5.08], "O42": [0.56, 7.69, 10.29], "O43": [5.56, 6.47, 1.66], "O44": [5.19, 10.17, 0.38], "O45": [9.01, 8.42, 4.2], "O46": [1.25, 2.38, 4.8], "O47": [3.94, 3.25, 9.78], "O48": [5.96, 7.8, 7.59], "O49": [0.91, 9.47, 3.23], "O50": [6.46, 4.76, 9.46], "O51": [1.7, 5.43, 9.55], "O52": [2.92, 0.15, 7.9], "O53": [0.31, 6.98, 7.92], "O54": [10.58, -0.02, 9.11], "O55": [3.12, 10.57, 3.61], "O56": [3.07, 6.75, 7.3], "O57": [9.07, 7.45, 9.44], "O58": [3.5, 6.95, 0.02], "O59": [9.49, 2.67, 3.74], "O60": [3.82, 1.52, 5.39], "O61": [0.0, 3.83, 8.78], "O62": [4.81, 3.33, 3.99], "O63": [5.56, 10.47, 4.6], "O64": [1.73, 7.18, 2.15], "O65": [0.06, 5.55, 0.54], "O66": [4.97, 1.23, 2.02], "O67": [7.13, 9.21, 1.81], "O68": [4.55, 5.03, 5.66], "O69": [10.21, 1.58, 6.78], "O70": [8.44, 3.38, 6.28], "O71": [6.57, 8.01, 5.03], "O72": [6.51, 7.24, 10.26], "O73": [10.36, 2.31, -0.39], "O74": [5.53, 10.49, 7.42], "O75": [10.8, 5.14, 6.0], "O76": [7.87, 2.03, 8.84], "O77": [2.0, 3.34, 0.27], "O78": [7.16, 0.42, 3.14], "O79": [8.53, 7.67, 6.91], "O80": [7.39, 10.06, 10.35], "O81": [1.75, 4.89, 4.66], "O82": [3.7, 8.69, 5.56], "O83": [8.36, -1.0, 8.35], "O84": [6.99, 5.67, 6.59], "O85": [2.42, 1.56, 2.18], "O86": [3.38, 4.58, 2.01], "O87": [4.05, 6.82, 4.01], "O88": [1.18, 1.61, 9.02], "O89": [6.84, 5.29, 4.09], "O90": [5.77, 3.83, 1.31], "O91": [3.92, 8.78, 2.04], "O92": [2.39, 3.99, 7.09], "O93": [8.87, 5.04, 8.53], "O94": [8.27, 1.39, 0.86], "O95": [10.12, 9.84, -0.04], "O96": [8.08, 10.58, 5.48], "O97": [11.11, 1.24, 1.8], "O98": [1.44, 9.28, 8.47], "O99": [1.82, 10.35, 0.72], "O100": [5.49, 3.0, 7.24], "O101": [10.67, 9.74, 6.53], "O102": [1.69, 10.79, 5.66], "O103": [6.91, 2.06, 5.01], "O104": [10.45, 11.26, 4.11], "O105": [3.31, 0.96, -0.1], "O106": [8.13, 6.72, 1.45], "O107": [3.96, 8.71, 9.39], "O108": [11.02, 4.19, 2.27], "Ru109": [10.52, 10.05, 2.1]}}, "gap_in_hse06_ev": 5.72, "gap_in_r2scan_ev": 4.56, "levels": [{"charges": "+4/+3", "above_valence_edge_in_hse06_ev": 1.55, "below_conduction_edge_in_hse06_ev": 4.17, "above_valence_edge_in_r2scan_ev": 0.96}, {"charges": "+3/+2", "above_valence_edge_in_hse06_ev": 1.94, "below_conduction_edge_in_hse06_ev": 3.77, "above_valence_edge_in_r2scan_ev": 1.26}, {"charges": "+2/+1", "above_valence_edge_in_hse06_ev": 3.06, "below_conduction_edge_in_hse06_ev": 2.65, "above_valence_edge_in_r2scan_ev": 2.28}, {"charges": "+1/0", "above_valence_edge_in_hse06_ev": 3.54, "below_conduction_edge_in_hse06_ev": 2.18, "above_valence_edge_in_r2scan_ev": 2.68}], "vertical_levels": [{"from_charge": "+4", "to_charge": "+3", "above_valence_edge_in_hse06_ev": 2.57, "below_conduction_edge_in_hse06_ev": 3.15}, {"from_charge": "+3", "to_charge": "+4", "above_valence_edge_in_hse06_ev": 0.44, "below_conduction_edge_in_hse06_ev": 5.28}, {"from_charge": "+3", "to_charge": "+2", "above_valence_edge_in_hse06_ev": 2.88, "below_conduction_edge_in_hse06_ev": 2.83}, {"from_charge": "+2", "to_charge": "+3", "above_valence_edge_in_hse06_ev": 0.91, "below_conduction_edge_in_hse06_ev": 4.8}, {"from_charge": "+2", "to_charge": "+1", "above_valence_edge_in_hse06_ev": 4.85, "below_conduction_edge_in_hse06_ev": 0.87}, {"from_charge": "+1", "to_charge": "+2", "above_valence_edge_in_hse06_ev": 1.68, "below_conduction_edge_in_hse06_ev": 4.03}, {"from_charge": "+1", "to_charge": "0", "above_valence_edge_in_hse06_ev": 4.79, "below_conduction_edge_in_hse06_ev": 0.92}, {"from_charge": "0", "to_charge": "+1", "above_valence_edge_in_hse06_ev": 2.51, "below_conduction_edge_in_hse06_ev": 3.21}], "u_by_charge_in_hse06_ev": {"+3": 0.39, "+2": 1.12, "+1": 0.48}, "states_in_hse06": [{"charge": "+4", "unpaired_electrons": 2, "carriers": "on or beside the defect", "lowest_of_the_charges_tried_at_fermi_levels": "below 1.55 eV", "formation_energy_in_r2scan_ev": -3.61, "correction_included_in_hse06_ev": 2.39, "bonds_of_the_added_Ru": "O at 1.84, O at 1.98, O at 1.99, O at 2.04, O at 2.04, O at 2.06 Å", "atoms_with_most_spin": [{"atom": "Ru109", "spin": 1.36}, {"atom": "O95", "spin": 0.35, "from_the_added_atom_angstrom": 1.8, "bonds": "Ru at 1.84, Hf at 2.23, Hf at 2.37 Å"}], "unpaired_electrons_tried_in_either_method": [0, 2, 4], "starts": {"HSE06": 1, "r²SCAN": 21}, "largest_force_ev_per_angstrom": 0.015, "relaxed_positions_of_atoms_that_moved_over_0.15_angstrom": {"Hf2": [10.66, 5.94, 9.23], "Hf3": [10.82, 9.18, 4.56], "Hf4": [8.66, 0.61, 9.62], "Hf6": [1.28, 0.62, 3.86], "Hf8": [9.57, 3.41, 7.62], "Hf10": [10.7, 3.92, 4.43], "Hf18": [9.9, 5.96, 2.0], "Hf19": [1.24, 5.92, 6.39], "Hf21": [9.86, 2.95, 1.29], "Hf23": [10.29, 8.92, 8.19], "O37": [8.73, 4.52, 0.95], "O38": [10.23, 7.86, 1.46], "O39": [5.78, 1.04, 9.96], "O40": [9.67, 5.76, 4.03], "O54": [10.45, -0.27, 9.31], "O59": [9.33, 2.35, 3.44], "O61": [0.0, 3.81, 9.0], "O65": [0.12, 5.49, 0.69], "O70": [8.72, 3.42, 5.74], "O75": [10.83, 4.76, 6.26], "O76": [8.01, 2.29, 8.62], "O78": [7.46, 0.35, 3.04], "O80": [7.73, 10.09, 10.39], "O81": [1.59, 4.82, 4.73], "O83": [8.28, -0.88, 8.21], "O84": [7.12, 5.58, 6.6], "O95": [9.96, 10.17, 1.2], "O98": [1.33, 9.24, 8.36], "O106": [8.09, 6.76, 1.66], "O108": [10.95, 4.2, 2.42], "Ru109": [9.58, 11.64, 2.25]}}, {"charge": "+3", "unpaired_electrons": 1, "carriers": "on or beside the defect", "lowest_of_the_charges_tried_at_fermi_levels": "above 1.55 eV and below 1.94 eV", "formation_energy_in_r2scan_ev": -2.65, "correction_included_in_hse06_ev": 1.55, "bonds_of_the_added_Ru": "O at 1.99, O at 2.00, O at 2.02, O at 2.06, O at 2.10, O at 2.15 Å", "atoms_with_most_spin": [{"atom": "Ru109", "spin": 0.81}], "other_minima": [{"uncorrected_energy_over_this_in_hse06_ev": 0.7, "unpaired_electrons": 3}], "unpaired_electrons_tried_in_either_method": [1, 3, 5], "starts": {"HSE06": 2, "r²SCAN": 17}, "largest_force_ev_per_angstrom": 0.027, "relaxed_positions_of_atoms_that_moved_over_0.15_angstrom": {"Hf2": [10.65, 5.94, 9.24], "Hf3": [10.8, 9.16, 4.53], "Hf4": [8.69, 0.55, 9.69], "Hf6": [1.25, 0.61, 3.86], "Hf8": [9.55, 3.38, 7.65], "Hf10": [10.72, 3.92, 4.44], "Hf18": [9.91, 5.95, 2.02], "Hf19": [1.25, 5.92, 6.39], "Hf21": [9.85, 2.91, 1.35], "Hf23": [10.3, 8.91, 8.16], "Hf31": [8.56, 8.49, 0.53], "O37": [8.73, 4.49, 0.99], "O39": [5.73, 1.07, 10.0], "O40": [9.67, 5.75, 4.05], "O53": [0.19, 6.88, 7.92], "O54": [10.49, -0.25, 9.22], "O59": [9.33, 2.36, 3.5], "O61": [-0.02, 3.81, 9.03], "O65": [0.11, 5.52, 0.7], "O70": [8.66, 3.45, 5.81], "O75": [10.85, 4.73, 6.27], "O76": [8.02, 2.24, 8.67], "O78": [7.32, 0.39, 3.08], "O80": [7.62, 10.08, 10.35], "O81": [1.6, 4.81, 4.74], "O83": [8.3, -0.9, 8.23], "O93": [8.92, 5.17, 8.45], "O95": [9.98, 10.15, 0.92], "O98": [1.34, 9.21, 8.33], "O101": [10.62, 9.77, 6.38], "O103": [6.86, 1.97, 5.16], "O104": [10.4, 11.17, 3.98], "O106": [8.12, 6.76, 1.63], "O108": [10.96, 4.19, 2.43], "Ru109": [9.55, 11.63, 2.23]}}, {"charge": "+2", "unpaired_electrons": 0, "carriers": "on or beside the defect", "lowest_of_the_charges_tried_at_fermi_levels": "above 1.94 eV and below 3.06 eV", "formation_energy_in_r2scan_ev": -1.4, "correction_included_in_hse06_ev": 0.89, "bonds_of_the_added_Ru": "O at 2.04, O at 2.07, O at 2.10, O at 2.16, O at 2.17, O at 2.23 Å", "other_minima": [{"uncorrected_energy_over_this_in_hse06_ev": 0.5, "unpaired_electrons": 2}], "unpaired_electrons_tried_in_either_method": [0, 2, 4], "starts": {"HSE06": 2, "r²SCAN": 20}, "largest_force_ev_per_angstrom": 0.013, "relaxed_positions_of_atoms_that_moved_over_0.15_angstrom": {"Hf3": [10.79, 9.21, 4.51], "Hf21": [9.8, 2.87, 1.37], "Hf23": [10.35, 8.9, 8.16], "O54": [10.55, -0.25, 9.2], "O59": [9.41, 2.45, 3.6], "O70": [8.52, 3.38, 6.13], "O75": [10.85, 4.96, 6.06], "O95": [9.96, 10.21, 0.65], "O98": [1.39, 9.21, 8.32], "Ru109": [9.49, 11.66, 2.28]}}, {"charge": "+1", "unpaired_electrons": 1, "carriers": "on or beside the defect", "lowest_of_the_charges_tried_at_fermi_levels": "above 3.06 eV and below 3.54 eV", "formation_energy_in_r2scan_ev": 0.89, "correction_included_in_hse06_ev": 0.37, "bonds_of_the_added_Ru": "O at 2.10, O at 2.11, O at 2.11, O at 2.11 Å", "atoms_with_most_spin": [{"atom": "Ru109", "spin": 0.85}], "other_minima": [{"uncorrected_energy_over_this_in_hse06_ev": 0.56, "unpaired_electrons": 3}], "unpaired_electrons_tried_in_either_method": [1, 3, 5], "starts": {"HSE06": 2, "r²SCAN": 19}, "largest_force_ev_per_angstrom": 0.014, "relaxed_positions_of_atoms_that_moved_over_0.15_angstrom": {"Hf23": [10.38, 8.91, 8.2], "O47": [3.87, 3.15, 9.65], "O54": [10.57, -0.18, 9.13], "O67": [6.98, 9.15, 1.78], "O86": [3.55, 4.55, 1.93], "O90": [5.91, 3.63, 0.75], "O95": [10.04, 10.01, 0.3], "Ru109": [9.36, 11.47, 2.32]}}, {"charge": "0", "unpaired_electrons": 0, "carriers": "on or beside the defect", "lowest_of_the_charges_tried_at_fermi_levels": "above 3.54 eV", "formation_energy_in_r2scan_ev": 3.57, "bonds_of_the_added_Ru": "O at 2.09, O at 2.11, O at 2.12, O at 2.14 Å", "other_minima": [{"uncorrected_energy_over_this_in_hse06_ev": 0.3, "unpaired_electrons": 2}], "unpaired_electrons_tried_in_either_method": [0, 2, 4], "starts": {"HSE06": 2, "r²SCAN": 19}, "largest_force_ev_per_angstrom": 0.012, "relaxed_positions_of_atoms_that_moved_over_0.15_angstrom": {"O59": [9.62, 2.79, 3.9], "O67": [6.93, 9.09, 1.76], "O95": [10.15, 9.75, -0.2], "O97": [11.0, 1.06, 1.9], "O103": [6.94, 2.14, 4.83], "Ru109": [9.27, 11.44, 2.4]}}]}